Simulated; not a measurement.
{"formula": "Zr3ZnAl3Ge2", "space_group": "P-62m", "property": "Bader charges", "method": {"name": "r²SCAN, with Bader's analysis of the density", "program": "our DFT code", "known_error": "In our tests on over 100 crystals, our DFT code's and VASP's mean charges of an element differed by 0.01 e in the median, and by about 0.3 e at most, in perchlorates, where our DFT code's match a calculation with all the electrons."}, "notes": ["A Bader charge is not an oxidation state: in a salt it's usually smaller, and in an alloy it also counts how the atoms share the space.", "Our own script averages the atoms' charges, and gives any maximum of the density on a bond between two like atoms of a non-metal or metalloid to those atoms.", "Electrons between the atoms, as in an electride, count as an atom's unless the density has a maximum there."], "structure": {"cell": {"a": 6.858, "c": 3.828}, "sites": [["Zr", "3f", 0.3932, 0, 0], ["Zn", "1a", 0, 0, 0], ["Al", "3g", 0.7477, 0, 0.5], ["Ge", "2d", "1/3", "2/3", 0.5]], "relaxed_in": "r²SCAN", "starting_structure": "a calculated one from the Alexandria database"}, "values": {"mean_charges_e": {"Zr": 1.27, "Zn": -2.06, "Al": 0.96, "Ge": -2.31}, "mean_basin_volumes_Å3": {"Zr": 15.7, "Zn": 21.9, "Al": 11.6, "Ge": 26.2}}, "ground_state": {"method": "r²SCAN", "program": "our DFT code", "energy_above_hull_meV_per_atom": 74, "magnetic_order": "none"}, "run_times": {"this_property": ["Our DFT code, r²SCAN single point with Bader charges (9 atoms, 637 k-points): 30 s on 4 vCPUs (AMD EPYC)."]}}